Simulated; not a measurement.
{"formula": "Sr3Al4Si2", "space_group": "C2/m", "property": "plasma frequency and Fermi velocity", "method": {"name": "r²SCAN", "program": "The DFT code and BoltzTraP2 26.3.1", "known_error": "In our tests on 28 metals, its plasma frequencies missed the measured ones by 13% in the median and were mostly too high, most of all in the magnets Fe and FeSn, at 1.7 and 2.6 times the measured."}, "notes": ["BoltzTraP2 interpolated the bands from 264 irreducible k-points. The sums over the Fermi surface are at 300 K, without spin–orbit coupling. The plasma frequency is Drude's, unscreened. All electrons are taken to have one mean free path λ, which isn't calculated. Correlations that make electrons heavier are left out."], "structure": {"cell": {"a": 12.201, "b": 4.332, "c": 8.911, "beta": 95.47}, "sites": [["Sr", "2a", 0, 0, 0], ["Sr", "4i", 0.3315, 0, 0.3354], ["Al", "4i", 0.0527, 0, 0.3832], ["Al", "4i", 0.2739, 0, 0.9385], ["Si", "4i", 0.3865, 0, 0.7211]], "relaxed_in": "r²SCAN", "starting_structure": "a calculated one from the Alexandria database"}, "values": {"plasma_frequency_eV": 2.8, "rms_fermi_velocity_1e5_m_per_s": 4.93, "resistivity_times_mean_free_path_1e-16_ohm_m2": 32.4, "lowest_plasma_frequency_eV": 2.36, "highest_plasma_frequency_eV": 3.2, "resistivity_times_mean_free_path_along_best_axis_1e-16_ohm_m2": 24.4, "resistivity_times_mean_free_path_along_worst_axis_1e-16_ohm_m2": 44.7}, "ground_state": {"method": "r²SCAN", "program": "dft", "energy_above_hull_meV_per_atom": 8, "magnetic_order": "none"}, "notes_on_the_results": {"notes": ["The plasma frequency is 3.20 eV along b, 2.76 along [10−1] and 2.36 at 19° from [101], with a root mean square of 2.80. On their own k-mesh, these sums have 0.32 states per eV and atom at the Fermi level.", "The resistivity times λ is 24.4 × 10⁻¹⁶ Ω m² along b, 34.1 at 7° from [10−1] and 44.7 at 10° from [101], with a harmonic mean of 32.4."]}, "run_times": {"this_property": ["r²SCAN single point with band energies, 3 runs (9 atoms, 200 k-points): from 7 s (bands at 112 k-points) to 9 s (bands at 320 k-points) on 16 vCPUs (AMD EPYC), summing to 24 s.", "BoltzTraP2, band interpolation and Boltzmann transport, 2 runs (9 atoms, 4 bands): 3 s (112 irreducible k-points) and 3 s (264 irreducible k-points) on 4 vCPUs (Intel Xeon).", "Together these used 6.8 vCPU-minutes."]}}